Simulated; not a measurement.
{"material": "amorphous SiO₂/largely crystalline HfO₂ with an oxide layer of 50% Pb and 50% Ti", "family": "dipole layers between amorphous silica and largely crystalline hafnia", "design": {"dopant": "Ti", "codopant": "Pb", "share": 50}, "added_cations_1e14_per_cm2": {"Pb": 3.63, "Ti": 3.63}, "method": "Learned potentials made this structure. NEP89 quenched the two films, and PET-MAD relaxed them, and then, with every mass set to 25 u, melted the middle of the stack at 5000 K, held it at 3200 K for 4.5 ps, cooled it to 1400 K in 9 ps and then to 100 K, and relaxed it. r²SCAN at 500 eV (PAW, Γ point, dipole correction) then relaxed it for up to 12 steps, towards 0.12 eV/Å. Atoms tagged 0 stayed where the potentials put them, and those tagged 2 moved as one body. The undoped stacks' and crystalline oxides' values were calculated beforehand in the DFT code, with the same PAW files. A threshold shift is the vacuum step of a blank, which is the same stack with a layer of HfO₂, less this stack's.", "check_against_measurements": "This method missed its check: for six elements, differences between mean shifts were 0.32 V off, where 0.25 was allowed and predicting no change gives 0.44. That supports a large change's direction, and not its size. The other quantities are unchecked. No measured shift was compared for Pb. Measured with Ti alone, in other stacks: about +0.25 V for 1 nm of its oxide (Maeng et al., Applied Physics Letters 96, 082905, 2010).", "limits": "There is no silicon channel, gate metal or fixed charge, and the layer was put at the interface by hand. The potentials have no explicit long-range electrostatics. PET-MAD's energies favour large dipoles more than r²SCAN's do, so it probably exaggerates differences between layers. The slab's free faces can set its gap. The melt's height is fixed by an assumed volume for each oxide, which the added thickness mostly repeats.", "note": "This is one small glass. Its step scatters from glass to glass by 0.6 to 1.2 V, depending on the layer, so only the mean of many is a prediction. A state's shares are as the DFT code divides it among the atoms, and another division would give other shares.", "zero_of_the_shifts": "The blank only adds HfO₂ to HfO₂, which should shift nothing, yet its vacuum step lies 0.26 ± 0.05 V from that of the stack with no layer, for an unknown cause. So the zero of these shifts is unsure by about that much, and those from the blank were mostly more negative than the measured ones.", "threshold_shift_of_all_cells_V": {"mean": -0.456, "standard_error": 0.061, "cells": 127, "mean_from_the_stack_with_no_layer": -0.196}, "r2SCAN": {"vacuum_step_hafnia_less_silica_eV": -1.236, "slab_gap_eV": 3.238, "highest_filled_state_shares": {"O": 0.76, "Si": 0.01, "Hf": 0.03, "Pb": 0.2, "Ti": 0.01}, "lowest_empty_state_shares": {"O": 0.19, "Si": 0.01, "Hf": 0.01, "Pb": 0.01, "Ti": 0.79}, "threshold_shift_V": 0.27, "largest_force_left_eV_per_angstrom": 0.118, "dopants": {"Pb": {"effective_coordination_number": 4.11, "oxygen_bond_angstrom": 2.409, "share_of_its_oxygens_on_Si": 0.29, "share_of_its_oxygens_on_Hf": 0.57}, "Ti": {"effective_coordination_number": 4.24, "oxygen_bond_angstrom": 1.859, "share_of_its_oxygens_on_Si": 0.29, "share_of_its_oxygens_on_Hf": 0.43}}, "Si_O_Si_bridges": 45, "oxygens_on_one_Si": 6, "O_O_bonds": 0}, "HSE06_on_that_structure": {"vacuum_step_hafnia_less_silica_eV": -1.318, "slab_gap_eV": 4.321}, "structure_from_the_learned_potentials": {"cell_angstrom": [10.5, 10.5, 29.0], "elements": "O Si Si Si O O O Si O O O O O O O Si O O Si Si O O Si O O Si O O Si O Si O Si O Si O O O Si O O O O O Si Si O O O Si O O O O Si O O Si O O O O O Si O Si O Si Si Si O O O O Hf O O O Hf Hf O Hf O Hf Hf O O Hf O O O O Hf O O O O Hf Hf O O O Hf O O Hf O O O O Hf O Hf Hf O O Hf Hf Hf O O O O O O O O O Hf O O Hf Hf Hf Hf O O O O Hf O O O O O Pb O O O O Pb Ti Pb O Pb O Ti O O Ti O O Ti O", "tags": "00010101100101010011101101110001011110000001000010010101011110101100010112121211111222221212111212222222112122211212121121221211112122121122211111111111111111111111", "positions_angstrom": [[7.743, 0.365, 5.425], [9.655, 6.299, 8.044], [7.18, 1.645, 6.3], [8.547, 6.88, 10.912], [1.966, 5.513, 5.627], [3.024, 3.769, 9.705], [10.245, 7.582, 7.259], [2.468, 9.378, 10.168], [1.99, 0.35, 10.687], [6.762, 8.245, 5.231], [7.498, 1.3, 7.878], [9.872, 0.178, 10.199], [8.402, 5.485, 7.394], [5.421, 9.848, 12.697], [0.429, 5.288, 7.966], [1.714, 0.469, 13.928], [3.124, 0.401, 6.652], [3.268, 7.054, 7.39], [1.659, 8.25, 12.619], [3.878, 3.504, 11.083], [7.122, 6.173, 10.581], [9.973, 4.476, 5.674], [5.54, 6.136, 10.876], [9.111, 6.128, 12.215], [5.882, 6.712, 7.218], [10.314, 5.756, 13.228], [8.614, 8.458, 11.272], [7.286, 10.189, 9.976], [1.796, 0.036, 7.522], [5.55, 1.588, 6.101], [4.544, 6.226, 7.976], [1.551, 8.301, 10.983], [3.195, 3.532, 8.068], [9.41, 6.667, 9.574], [1.156, 3.041, 12.262], [8.357, 0.313, 12.376], [0.94, 1.781, 13.29], [1.057, 1.199, 8.416], [6.973, 10.341, 8.427], [4.412, 6.795, 5.092], [4.245, 4.676, 7.594], [9.366, 8.758, 5.24], [4.045, 2.17, 8.177], [4.956, 4.7, 11.354], [7.913, 9.271, 5.82], [8.308, 4.665, 5.996], [7.144, 5.593, 5.193], [2.264, 9.379, 8.567], [4.659, 2.098, 11.358], [2.872, 6.86, 5.812], [5.365, 10.351, 8.069], [4.704, 6.498, 9.542], [7.734, 9.245, 7.469], [3.991, 9.131, 10.629], [6.051, 6.814, 5.606], [0.61, 2.513, 10.809], [7.751, 3.126, 5.97], [8.569, 10.07, 10.99], [1.066, 9.632, 13.24], [3.231, 8.28, 13.029], [0.978, 6.884, 13.104], [1.903, 3.441, 7.056], [0.26, 4.272, 12.742], [0.908, 4.65, 6.533], [2.715, 3.556, 12.275], [4.519, 8.662, 12.105], [0.64, 10.018, 6.551], [0.274, 8.526, 6.059], [4.538, 0.976, 7.219], [0.702, 1.093, 10.016], [1.712, 7.989, 5.422], [5.347, 7.283, 11.989], [6.458, 1.126, 14.211], [2.194, 5.808, 22.087], [10.026, 5.902, 19.776], [10.167, 2.313, 21.881], [8.298, 2.614, 18.77], [2.195, 9.308, 22.09], [10.119, 2.085, 19.68], [4.566, 5.755, 19.722], [3.527, 3.953, 19.727], [10.051, 9.457, 19.751], [5.75, 2.375, 18.328], [3.66, 9.307, 23.488], [6.325, 0.564, 22.386], [7.44, 2.315, 22.088], [4.912, 5.813, 21.903], [6.325, 7.562, 22.386], [8.888, 7.736, 19.905], [4.955, 0.561, 23.86], [3.545, 7.688, 19.712], [7.771, 4.064, 23.904], [7.302, 0.66, 18.588], [5.822, 6.067, 18.028], [4.33, 5.678, 14.961], [7.437, 9.314, 22.091], [9.137, 0.398, 15.224], [3.66, 2.307, 23.488], [8.917, 2.312, 23.468], [10.21, 7.563, 23.835], [7.769, 0.565, 23.903], [10.166, 5.812, 21.88], [3.659, 5.807, 23.485], [4.912, 9.313, 21.904], [8.667, 9.58, 18.044], [10.417, 10.32, 16.607], [2.512, 7.557, 23.904], [8.118, 7.106, 16.755], [2.512, 4.057, 23.903], [4.956, 7.559, 23.861], [1.081, 0.558, 22.368], [6.07, 9.288, 18.391], [1.977, 7.537, 18.377], [1.08, 4.057, 22.366], [10.433, 8.331, 15.844], [2.512, 0.557, 23.908], [7.034, 4.058, 18.309], [8.917, 5.811, 23.468], [4.616, 6.838, 16.47], [0.362, 4.046, 20.044], [10.211, 4.059, 23.836], [6.981, 3.659, 16.269], [10.208, 0.562, 23.836], [4.956, 4.061, 23.862], [3.67, 0.474, 19.348], [4.913, 2.314, 21.905], [0.841, 0.559, 20.323], [0.875, 9.221, 18.211], [4.727, 9.351, 19.866], [0.901, 7.465, 20.211], [2.195, 2.306, 22.09], [7.412, 7.657, 18.569], [1.08, 7.558, 22.366], [8.916, 9.312, 23.468], [4.529, 2.228, 19.85], [7.439, 5.813, 22.089], [4.167, 3.103, 16.339], [8.792, 0.536, 20.072], [7.77, 7.562, 23.902], [6.325, 4.063, 22.386], [10.166, 9.312, 21.881], [3.308, 0.675, 13.654], [6.073, 0.59, 20.285], [0.048, 1.404, 17.858], [8.301, 5.499, 18.904], [8.702, 2.016, 13.827], [9.803, 5.707, 14.751], [3.225, 5.858, 17.93], [0.367, 6.257, 17.851], [4.94, 2.865, 13.982], [7.411, 9.442, 14.361], [4.95, 1.241, 12.994], [2.116, 3.759, 17.477], [5.51, 8.401, 15.695], [4.213, 10.125, 16.301], [1.543, 0.364, 15.521], [9.795, 6.781, 16.254], [1.958, 4.075, 15.182], [3.177, 8.229, 16.898], [3.643, 4.013, 14.758], [6.053, 4.238, 20.165], [6.647, 0.833, 16.652], [5.892, 2.328, 15.85], [6.07, 7.478, 20.255]]}, "structure_after_r2SCAN": {"cell_angstrom": [10.5, 10.5, 29.0], "elements": "O Si Si Si O O O Si O O O O O O O Si O O Si Si O O Si O O Si O O Si O Si O Si O Si O O O Si O O O O O Si Si O O O Si O O O O Si O O Si O O O O O Si O Si O Si Si Si O O O O Hf O O O Hf Hf O Hf O Hf Hf O O Hf O O O O Hf O O O O Hf Hf O O O Hf O O Hf O O O O Hf O Hf Hf O O Hf Hf Hf O O O O O O O O O Hf O O Hf Hf Hf Hf O O O O Hf O O O O O Pb O O O O Pb Ti Pb O Pb O Ti O O Ti O O Ti O", "tags": "00010101100101010011101101110001011110000001000010010101011110101100010112121211111222221212111212222222112122211212121121221211112122121122211111111111111111111111", "positions_angstrom": [[7.743, 0.365, 5.425], [9.655, 6.299, 8.044], [7.18, 1.645, 6.3], [8.422, 6.899, 10.857], [1.966, 5.513, 5.627], [2.942, 3.796, 9.676], [10.245, 7.582, 7.259], [2.367, 9.35, 10.172], [1.856, 0.312, 10.699], [6.762, 8.245, 5.231], [7.498, 1.3, 7.878], [9.77, 0.18, 10.164], [8.402, 5.485, 7.394], [5.206, 9.828, 12.782], [0.429, 5.288, 7.966], [1.42, 0.427, 13.776], [3.124, 0.401, 6.652], [3.268, 7.054, 7.39], [1.459, 8.189, 12.553], [3.723, 3.548, 11.085], [6.984, 6.224, 10.524], [9.973, 4.476, 5.674], [5.418, 6.152, 10.889], [8.904, 6.122, 12.168], [5.882, 6.712, 7.218], [10.091, 5.728, 13.174], [8.544, 8.462, 11.224], [7.204, 10.203, 9.984], [1.796, 0.036, 7.522], [5.55, 1.588, 6.101], [4.544, 6.226, 7.976], [1.435, 8.235, 10.915], [3.195, 3.532, 8.068], [9.34, 6.654, 9.56], [0.948, 3.05, 12.164], [8.251, 0.308, 12.378], [0.712, 1.76, 13.138], [1.057, 1.199, 8.416], [6.973, 10.341, 8.427], [4.412, 6.795, 5.092], [4.245, 4.676, 7.594], [9.366, 8.758, 5.24], [4.045, 2.17, 8.177], [4.829, 4.712, 11.37], [7.913, 9.271, 5.82], [8.308, 4.665, 5.996], [7.144, 5.593, 5.193], [2.264, 9.379, 8.567], [4.457, 2.115, 11.318], [2.872, 6.86, 5.812], [5.365, 10.351, 8.069], [4.607, 6.511, 9.542], [7.734, 9.245, 7.469], [3.873, 9.116, 10.679], [6.051, 6.814, 5.606], [0.492, 2.537, 10.689], [7.751, 3.126, 5.97], [8.486, 10.073, 10.997], [0.802, 9.567, 13.114], [3.016, 8.225, 13.024], [0.781, 6.829, 13.066], [1.903, 3.441, 7.056], [0.027, 4.265, 12.628], [0.908, 4.65, 6.533], [2.501, 3.607, 12.227], [4.344, 8.623, 12.162], [0.64, 10.018, 6.551], [0.274, 8.526, 6.059], [4.538, 0.976, 7.219], [0.606, 1.077, 9.983], [1.712, 7.989, 5.422], [5.203, 7.265, 12.031], [6.199, 1.318, 14.031], [1.601, 5.78, 21.904], [9.477, 5.889, 19.59], [9.574, 2.285, 21.698], [7.783, 2.583, 18.551], [1.602, 9.28, 21.907], [9.568, 2.079, 19.506], [3.992, 5.721, 19.538], [2.987, 3.9, 19.55], [9.485, 9.432, 19.563], [5.251, 2.284, 18.093], [3.068, 9.279, 23.305], [5.732, 0.536, 22.203], [6.847, 2.287, 21.905], [4.32, 5.785, 21.721], [5.732, 7.534, 22.203], [8.321, 7.706, 19.698], [4.363, 0.533, 23.677], [2.996, 7.69, 19.534], [7.178, 4.036, 23.722], [6.768, 0.624, 18.392], [5.269, 6.007, 17.852], [3.724, 5.666, 14.758], [6.845, 9.286, 21.908], [8.757, 0.649, 15.203], [3.068, 2.279, 23.305], [8.324, 2.284, 23.286], [9.617, 7.535, 23.652], [7.176, 0.537, 23.72], [9.573, 5.784, 21.698], [3.067, 5.779, 23.303], [4.319, 9.285, 21.722], [8.152, 9.591, 17.84], [10.04, 10.407, 16.464], [1.92, 7.529, 23.721], [7.598, 7.056, 16.582], [1.92, 4.029, 23.721], [4.363, 7.531, 23.678], [0.488, 0.53, 22.186], [5.545, 9.272, 18.222], [1.439, 7.534, 18.206], [0.488, 4.029, 22.183], [9.854, 8.423, 15.665], [1.919, 0.529, 23.726], [6.496, 4.027, 18.14], [8.324, 5.783, 23.285], [4.043, 6.777, 16.288], [-0.192, 4.033, 19.88], [9.618, 4.031, 23.654], [6.479, 3.646, 16.115], [9.615, 0.534, 23.653], [4.363, 4.033, 23.679], [3.132, 0.456, 19.169], [4.32, 2.286, 21.722], [0.256, 0.525, 20.15], [0.353, 9.228, 18.06], [4.187, 9.335, 19.688], [0.338, 7.446, 20.036], [1.602, 2.278, 21.907], [6.85, 7.613, 18.37], [0.487, 7.53, 22.183], [8.324, 9.284, 23.285], [4.017, 2.201, 19.646], [6.847, 5.785, 21.906], [3.664, 3.188, 16.26], [8.23, 0.523, 19.874], [7.178, 7.534, 23.72], [5.732, 4.035, 22.204], [9.573, 9.284, 21.698], [3.023, 0.557, 13.556], [5.523, 0.571, 20.103], [-0.313, 1.495, 17.713], [7.756, 5.451, 18.74], [8.373, 2.137, 13.646], [9.507, 5.685, 14.67], [2.663, 5.836, 17.804], [-0.176, 6.281, 17.675], [4.42, 2.757, 13.98], [7.056, 9.596, 14.565], [4.672, 1.207, 12.914], [1.531, 3.71, 17.316], [5.02, 8.306, 15.608], [3.717, 10.064, 16.136], [1.172, 0.34, 15.369], [9.297, 6.837, 16.092], [1.42, 3.961, 15.033], [2.585, 8.171, 16.664], [3.111, 3.968, 14.636], [5.487, 4.163, 19.973], [6.135, 0.711, 16.397], [5.388, 2.323, 15.724], [5.504, 7.445, 20.067]]}, "run_times": ["melt and quench of 2 cells with the learned potential PET-MAD, 64 runs (164 atoms): 3,334 to 6,077 s each on 4 vCPUs (AMD EPYC).", "r²SCAN relaxation, 127 runs (164 atoms): 115 to 1,108 s each on 16 vCPUs (AMD EPYC, Intel Xeon).", "HSE06 single point, 4 runs (164 atoms): 477 to 693 s each on 16 vCPUs (AMD EPYC)."]}